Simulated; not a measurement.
{"formula": "RbGaSbH", "space_group": "P3m1", "property": "lattice thermal conductivity", "of": {"temperature_K": 300}, "method": {"name": "the phonons' Boltzmann equation with three-phonon, four-phonon and isotope scattering, and wave-like tunnelling between branches, on forces from r²SCAN+rVV10", "program": "The DFT code, phono3py 4.13 and FourPhonon 1.3, with our own scripts for the force constants", "known_error": "In our test of r²SCAN near 300 K on 44 crystals that are bonded in three dimensions, it lay typically 13% above single crystals' measured values and 50% above polycrystals', and one in ten was off by a factor of 2. None of those was a metal or a magnet, or held hydrogen."}, "notes": ["The crystal is taken as perfectly ordered, and any mixing of its elements on one kind of site, as in a solid solution, would usually lower the conductivity, and greatly if their masses differ widely.", "The conductivity is a mean over directions, for the perfect lattice as it is at 0 K, whether or not that survives to this temperature.", "The force constants were fitted to the forces in 150 randomly displaced supercells, with Born charges found by perturbation theory with r²SCAN.", "The strongest bonds set the cubic forces' share, which says little of a loosely held atom.", "The carriers' medians are weighted by the heat that each mode carries, and that of the free path needn't be the product of the other two. These medians follow whichever modes still carry the heat, so more scattering can raise them.", "Branches are counted from the lowest at each wavevector.", "The phonons' mesh has 3,757 wavevectors, and a listed mode's share of the heat is that of all its equivalent wavevectors together. The modes nearest Γ also stand for the longer waves that the mesh misses, so their shares, and those of the lowest frequencies, depend on the mesh. The four-phonon rates are sampled at random, so the lifetime and share of a mode that is scattered mostly that way can be far off.", "Tunnelling between branches is in the conductivity, and is left out of the shares of the heat and of the medians.", "The grains' walls are taken to scatter every phonon. The values by axis within one grain include tunnelling.", "Hydrogen's zero-point motion is large, and its effect on the force constants is left out. In our test, r²SCAN gave LiH 1.5 times its measured conductivity, and NaH 3 times a pressed pellet's.", "Wavevectors q are in the reciprocal axes of the conventional cell.", "The values leave out spin–orbit coupling.", "The remaining notes are on the crystal's structure and ground state.", "Without spin–orbit coupling, a narrow gap in r²SCAN+rVV10 of a compound of Sb, Te, Hg or Tl can be too wide as well as too narrow.", "With spin–orbit coupling a gap in r²SCAN+rVV10 is usually too narrow, so it needn't be nearer the real one than the gap without."], "caution": "Some of these results are doubtful; see the notes after them.", "structure": {"cell": {"a": 4.378, "c": 6.194}, "sites": [["Rb", "1a", 0, 0, 0], ["Ga", "1b", "1/3", "2/3", 0.4144], ["Sb", "1c", "2/3", "1/3", 0.5585], ["H", "1b", "1/3", "2/3", 0.1522]], "relaxed_in": "r²SCAN+rVV10", "starting_structure": "a calculated one from the Alexandria database"}, "values": {"conductivity_W_per_m_K": 3.5, "conductivity_by_axis_W_per_m_K": {"a": 4.1, "b": 4.1, "c": 2.5}, "isotopically_pure_conductivity_W_per_m_K": 3.6, "conductivity_in_100_nm_grains_W_per_m_K": 2.8, "conductivity_by_axis_within_one_100_nm_grain_W_per_m_K": {"a": 3.2, "b": 3.2, "c": 2.1}, "frequency_below_which_heat_is_carried_in_100_nm_grains_cm-1": {"50%": 55, "90%": 95}, "percent_of_heat_by_the_lowest_three_branches_in_100_nm_grains": 77, "lattice_thermal_diffusivity_mm2_per_s": 2.8, "isochoric_heat_capacity_MJ_per_m3_K": 1.28, "heat_carriers": {"median_free_path_nm": 15, "median_speed_km_per_s": 1.8, "median_lifetime_ps": 8.2, "percent_of_heat_capacity_that_carries_half_the_heat": 5.6}, "frequency_below_which_heat_is_carried_cm-1": {"50%": 51, "90%": 91}, "percent_of_heat_by_frequency_cm-1": {"0 to 20": 7, "20 to 40": 26, "40 to 60": 32, "60 to 80": 19, "80 to 100": 10, "100 to 120": 2, "over 120": 4}, "percent_of_heat_by_branch": {"1": 19, "2": 30, "3": 31, "4": 7, "5": 5, "6": 3, "7 to 12": 4}, "modes_that_carry_the_most_heat": [{"branch": 3, "at": "q = (1/17, 0, 0)", "equivalent_wavevectors": 6, "frequency_cm-1": 21, "speed_km_per_s": 4.2, "lifetime_ps": 46, "percent_of_heat": 3.0}, {"branch": 3, "at": "q = (1/17, 0, 1/13)", "equivalent_wavevectors": 6, "frequency_cm-1": 21, "speed_km_per_s": 3.4, "lifetime_ps": 44, "percent_of_heat": 1.5}, {"branch": 2, "at": "q = (0, 1/17, 1/13)", "equivalent_wavevectors": 6, "frequency_cm-1": 11, "speed_km_per_s": 1.8, "lifetime_ps": 130, "percent_of_heat": 1.3}, {"branch": 2, "at": "q = (1/17, 0, 0)", "equivalent_wavevectors": 6, "frequency_cm-1": 13, "speed_km_per_s": 2.6, "lifetime_ps": 52, "percent_of_heat": 1.3}, {"branch": 3, "at": "q = (1/17, 1/17, 0)", "equivalent_wavevectors": 6, "frequency_cm-1": 36, "speed_km_per_s": 3.7, "lifetime_ps": 27, "percent_of_heat": 1.0}, {"branch": 3, "at": "q = (2/17, 0, 1/13)", "equivalent_wavevectors": 6, "frequency_cm-1": 40, "speed_km_per_s": 3.6, "lifetime_ps": 31, "percent_of_heat": 0.9}, {"branch": 3, "at": "q = (1/17, 1/17, 1/13)", "equivalent_wavevectors": 12, "frequency_cm-1": 38, "speed_km_per_s": 3.9, "lifetime_ps": 12, "percent_of_heat": 0.9}, {"branch": 2, "at": "q = (1/17, 1/17, 1/13)", "equivalent_wavevectors": 12, "frequency_cm-1": 24, "speed_km_per_s": 2.9, "lifetime_ps": 20, "percent_of_heat": 0.9}], "heat_capacity_weighted_anharmonic_linewidth_percent_of_frequency": 1.5, "cubic_forces_at_classical_thermal_displacements_percent_of_harmonic": 22, "four_phonon_percent_of_heat_carrying_phonons_scattering": 17, "tunnelling_percent_of_conductivity": 2}, "ground_state": {"method": "r²SCAN+rVV10", "program": "dft", "energy_above_hull_meV_per_atom": 0, "magnetic_order": "none"}, "notes_on_the_results": {"notes": ["The conductivity would be 25% higher without four-phonon scattering, and 4% lower in the relaxation-time approximation.", "Our own correction for the longest sound waves, which phono3py's mesh samples poorly, gives 5% of the conductivity.", "By the fitted force constants, the lowest optical mode at Γ is 78 cm⁻¹, moving the atoms mostly perpendicular to c, with 69% of its kinetic energy on Rb, 20% on Sb and 11% on Ga; and the lowest mode of the waves that double the cell, at L, is 37 cm⁻¹, moving the atoms mostly perpendicular to c, with 47% of its kinetic energy on Rb, 32% on Sb and 20% on Ga. Under 40 cm⁻¹ the fit can be off by tens of cm⁻¹, and can hide a weak instability. A mode can be low because its atoms are heavy, so these shares needn't show which atom is held most loosely.", "A separate calculation of its harmonic spectrum, by frozen waves, found no imaginary mode at its own wavevectors."]}, "run_times": {"this_property": ["Drawing of randomly displaced supercells: 1 s on 4 vCPUs (AMD EPYC).", "r²SCAN+rVV10 single point, 70 runs: from 5 s (28 atoms, 12 k-points) to 27 s (32 atoms, 3×3×3 k-mesh) on 16 vCPUs, summing to 16 min.", "r²SCAN+rVV10 single point, 84 runs: from 8 s (16 atoms, 16 k-points) to 31 s (24 atoms, 12 k-points) on 4 vCPUs (Intel Xeon), summing to 25 min.", "r²SCAN DFPT permittivity and Born charges with their ground state (4 atoms, 240 k-points, 756-point k-mesh for the density and further k-points of its own for the field's response): 62 s on 4 vCPUs (Intel Xeon).", "phono3py and FourPhonon, phonon Boltzmann transport with three-phonon scattering and randomly sampled four-phonon processes, after a fit of force constants to given forces (4 atoms, 3,757 three-phonon q-points): 3.2 min on 16 vCPUs (Intel Xeon).", "Together these used 6.8 vCPU-hours."]}}